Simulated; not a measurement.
{"formula": "KSr2UO5", "space_group": "Immm", "property": "refractive index and optical absorption", "method": {"name": "r²SCAN+U by independent particles, moved to HSE06's gap, without excitons, local fields, phonons or spin–orbit coupling", "program": "dft", "known_error": "We have no test on magnets, and in our tests on 54 other crystals with direct gaps over 1.2 eV, it missed the refractive index measured below the gap by 3% on average."}, "notes": ["In a magnet one shift for all transitions is crude, and those within an ion's own shell, which colour many such crystals, are missing. With uranium, spin–orbit coupling could lower the edge by anything from almost nothing to about 1.2 eV, and no value from this spectrum is corrected for that. If p, d or f levels of uranium form a band edge, spin–orbit coupling mixes them, which can brighten a weak or forbidden transition, though not one that parity forbids, and can shrink the spread between polarisations. r²SCAN+U misplaces the f levels of uranium, so the transitions from or to them are unreliable.", "Spin–orbit coupling, which is left out, splits a partly filled f shell, and may change the gap and this spectrum markedly.", "The onsets share the error of HSE06's gap. We have no test on such magnets, and in our tests on four magnetic dioxides of actinides HSE06 missed the measured gap by 0.3 eV on average.", "The remaining notes are on the crystal's structure and ground state.", "The ground state's moments on uranium are the spins alone, without the orbital moments that spin–orbit coupling brings. The real moments on uranium, and their order, may be quite different, or they may vanish.", "In our tests on UO₂, CeO₂ and CeF₃, the gap in r²SCAN+U was about 1 to 3 eV too narrow (against the measured gaps in Chen and Kaltsoyannis, J. Phys. Chem. C 126, 11426, 2022; Lukens et al., Chemical Science, 2023; and Itoh et al., Journal of Luminescence, 2009).", "With spin–orbit coupling a gap in r²SCAN+U is usually too narrow, so it needn't be nearer the real one than the gap without.", "r²SCAN+U can choose the wrong magnetic order, or give one to a crystal that really has none."], "caution": "Some of these results are doubtful; see the notes after them.", "structure": {"cell": {"a": 4.328, "b": 6.288, "c": 11.848}, "sites": [["K", "2a", 0, 0, 0], ["Sr", "4j", 0.5, 0, 0.2774], ["U", "2c", 0.5, 0.5, 0], ["O", "2d", 0.5, 0, 0.5], ["O", "8l", 0, 0.2239, 0.3638]], "relaxed_in": "r²SCAN+U (U = 1 eV on uranium)", "starting_structure": "a calculated one from the Alexandria database"}, "values": {"refractive_index_at_long_wavelengths": 1.85, "electronic_permittivity": 3.41, "refractive_index_at_589_nm": 1.88, "refractive_index_at_589_nm_by_polarisation": {"along a": 1.86, "along b": 1.85, "along c": 1.94}, "birefringence_at_long_wavelengths": 0.075, "birefringence_at_589_nm": 0.081, "abbe_number": 34, "onset_of_direct_absorption_at_1_per_μm_eV": 5.05, "onset_above_band_gap_eV": 1.44, "onset_of_direct_absorption_at_10_per_μm_eV": 5.4, "direct_absorption_at_589_nm_per_μm": 0, "efficiency_of_an_ideal_solar_cell_0.5_μm_thick_by_direct_absorption_percent": 0.1}, "ground_state": {"method": "r²SCAN+U", "program": "dft", "energy_above_hull_meV_per_atom": 50, "magnetic_order": "antiferromagnetic"}, "notes_on_the_results": {"notes": ["Every transition is moved up by 1.03 eV, which makes the least direct gap 3.61 eV, as in HSE06. That is also its band gap.", "The transition across r²SCAN+U's least direct gap is forbidden or nearly so: its Kane energy 2|p|²/m is under 0.01 eV. The first transition at that point whose mean Kane energy is 1 eV or more lies 2.18 eV higher.", "Direct absorption that is under 1 per μm, but can still matter in a thick piece, begins at the least direct gap of 3.61 eV.", "Some polarisation reaches 1 per μm at 4.07 eV, but from 4.19 to 4.67 eV none does, and only at 5.10 eV do they all. By axis, it is first reached at 5.06 eV along a, 5.02 eV along b and 4.07 eV along c. In between, the strongest absorption falls back to 0.41 per μm, at 4.86 eV.", "Up to 11 eV, the mean ε₂, smoothed by 0.1 eV, has peaks of 3.7 at 7.0 eV and 5.0 at 8.2 eV.", "A weaker band lies below the main absorption, and the onset at 1 per μm may be either's."]}, "run_times": {"this_property": ["HSE06 single point with band energies, 2 runs (18 atoms, 30 k-points, bands at 4 k-points, spin-polarised): 3.8 to 5.0 min each on 16 vCPUs (Intel Xeon).", "PBEsol+U single point, 2 runs (18 atoms, 12 k-points, spin-polarised): 14 to 17 s each on 4 vCPUs (Intel Xeon).", "PBEsol+U search for the lowest filling of the orbitals (18 atoms, 12 k-points, spin-polarised, light settings): 14 s on 4 vCPUs (Intel Xeon).", "r²SCAN+U single point with independent-particle optics, 2 runs (18 atoms, 144 k-points, spin-polarised): 45 s (1 k-point for the optics, 76 empty bands) and 19 min (109 empty bands, k·p interpolation between the k-points) on 16 vCPUs (Intel Xeon).", "Together these used 7.7 vCPU-hours."]}}